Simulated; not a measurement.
{"formula": "MgCrP2O7", "space_group": "P-1", "property": "altermagnetism and spin splitting", "method": {"name": "r²SCAN+U (U = 1 eV on Cr)", "program": "dft", "known_error": "Its classing of a given order agreed with a second analysis for all 137 antiferromagnets in our tests, so it is as sure as the calculated order and structure."}, "notes": ["These values belong to the calculated collinear order, which may well not be the real one, and another order would have others.", "The remaining notes are on the crystal's structure and ground state.", "In our tests on oxides, the gap in r²SCAN with a U missed measured ones by 0.5 eV on average, and was about as often too wide as too narrow.", "r²SCAN+U can choose the wrong magnetic order, or give one to a crystal that really has none."], "structure": {"cell": {"a": 6.268, "b": 6.345, "c": 7.19, "alpha": 69.78, "beta": 74.92, "gamma": 81.34}, "sites": [["Mg", "2i", 0.0658, 0.2118, 0.3077], ["Cr", "2i", 0.3218, 0.409, 0.7234], ["P", "2i", 0.1691, 0.7107, 0.2659], ["P", "2i", 0.3877, 0.8635, 0.8201], ["O", "2i", 0.0094, 0.5575, 0.2537], ["O", "2i", 0.0551, 0.8694, 0.3852], ["O", "2i", 0.2462, 0.7183, 0.7716], ["O", "2i", 0.256, 0.8755, 0.0446], ["O", "2i", 0.3743, 0.1051, 0.6884], ["O", "2i", 0.3548, 0.564, 0.3537], ["O", "2i", 0.3825, 0.2387, 0.1619]], "relaxed_in": "r²SCAN+U (U = 1 eV on Cr)", "starting_structure": "a calculated one from the Materials Project"}, "values": {"is_altermagnet": false, "largest_spin_moment_within_a_sphere_μB": 3.05}, "ground_state": {"method": "r²SCAN+U", "program": "dft", "energy_above_hull_meV_per_atom": 41, "magnetic_order": "antiferromagnetic"}, "notes_on_the_results": {"notes": ["In the calculated order, spins are opposed in all of the Cr–Cr pairs at 3.34 Å. The real crystal's pattern can be another.", "It isn't an altermagnet, since an inversion takes one spin's atoms to the other's, which makes the two spins' bands the same at every k-point. None of the orders that were searched is one.", "The remaining notes are on the crystal's structure and ground state.", "Another structure of this formula, one from the Materials Project in space group P-1 too but with its atoms arranged differently, lies 30 meV per atom below the crystal."]}}